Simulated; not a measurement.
{"formula": "V3W3Cr2", "space_group": "Immm", "property": "plasma frequency and Fermi velocity", "method": {"name": "r²SCAN", "program": "The DFT code and BoltzTraP2 26.3.1", "known_error": "In our tests on 28 metals, its plasma frequencies missed the measured ones by 13% in the median and were mostly too high, most of all in the magnets Fe and FeSn, at 1.7 and 2.6 times the measured."}, "notes": ["BoltzTraP2 interpolated the bands from 1140 irreducible k-points. The sums over the Fermi surface are at 300 K, without spin–orbit coupling. The plasma frequency is Drude's, unscreened. All electrons are taken to have one mean free path λ, which isn't calculated. Correlations that make electrons heavier are left out.", "These are the figures of the magnetic order that is given, and can change much with that order.", "The remaining notes are on the crystal's structure and ground state.", "r²SCAN puts the magnetic metals Cr, Fe and Co too low in energy beside many of their compounds, so one that has been made can seem unstable, most of all where that element is among its competing phases."], "caution": "The crystal's structure or ground state is in some doubt; see the notes after the results.", "structure": {"cell": {"a": 4.242, "b": 4.297, "c": 12.145}, "sites": [["V", "2a", 0, 0, 0], ["V", "4j", 0.5, 0, 0.3718], ["W", "2c", 0.5, 0.5, 0], ["W", "4j", 0.5, 0, 0.1299], ["Cr", "4i", 0, 0, 0.2491]], "relaxed_in": "r²SCAN", "starting_structure": "a calculated one from the Alexandria database"}, "values": {"plasma_frequency_eV": 5.45, "rms_fermi_velocity_1e5_m_per_s": 5.33, "resistivity_times_mean_free_path_1e-16_ohm_m2": 9.62, "lowest_plasma_frequency_eV": 4.17, "highest_plasma_frequency_eV": 6.15, "resistivity_times_mean_free_path_along_best_axis_1e-16_ohm_m2": 7.81, "resistivity_times_mean_free_path_along_worst_axis_1e-16_ohm_m2": 16.3}, "ground_state": {"method": "r²SCAN", "program": "dft", "energy_above_hull_meV_per_atom": 65, "magnetic_order": "antiferromagnetic", "kind_of_order_is_decided_in_this_method": false}, "notes_on_the_results": {"notes": ["The plasma frequency is 6.15 eV along b, 5.83 along a and 4.17 along c, with a root mean square of 5.45. On their own k-mesh, these sums have 0.55 states per eV and atom at the Fermi level.", "The resistivity times λ is 7.81 × 10⁻¹⁶ Ω m² along b, 8.17 along a and 16.3 along c, with a harmonic mean of 9.62.", "The remaining notes are on the crystal's structure and ground state.", "The magnetic order is undecided, since the lowest states are too close to rank with confidence. DFT often gives a metal weak moments that the real one lacks, so this one's may not be real."]}, "run_times": {"this_property": ["r²SCAN single point with band energies, 9 runs (16 atoms, 384 k-points, spin-polarised): from 43 s (bands at 72 k-points) to 1.9 min (bands at 320 k-points) on 16 vCPUs (AMD EPYC), summing to 11 min.", "BoltzTraP2, band interpolation and Boltzmann transport, 4 runs (16 atoms): from 9 s (28 bands, 72 irreducible k-points) to 17 s (28 bands, 1,140 irreducible k-points) on 4 vCPUs (AMD EPYC), summing to 48 s.", "Together these used 2.9 vCPU-hours."]}}